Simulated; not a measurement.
{"step": "CH3NH2* → CH3* + NH2*", "face": "Ru(10-11)", "about": "Part of a network of reactions for the thermal atomic layer deposition of Ru on itself. The slab was cut from the crystal at rev-vdW-DF2's lattice (a = 2.711, c = 4.276 Å), and is 6.5 Å thick, with its lowest 50% of atoms held. In rev-vdW-DF2 its surface energy is 10% above that of the lowest face that was tried, (0001). In rev-vdW-DF2's tests of this slab with Cl, CO and an adatom, a finer k-mesh than the energies' moved an energy of adsorption by up to 0.02 eV (1.0%), a wider cell (where the site was the same) by 0.008 eV (0.4%), and more held layers by 0.09 eV (4.8%), where the percentages are of those energies' mean size.", "method": "Plane-wave PAW DFT in our DFT code. rev-vdW-DF2 made the structures and vibrations, from starts that learned potentials proposed, and r²SCAN+rVV10, optB88-vdW and RPBE are single points on those structures. optB88-vdW is close kin to rev-vdW-DF2, so their agreement shows little, and RPBE has no dispersion, so it binds large fragments too weakly. A star marks what is adsorbed. Each fragment is alone in its cell on a clean face, where a film that grows is crowded and rough. Energies are electronic, with no zero-point energy unless they say so. The slab is Ru56, with its lowest 28 atoms held, in a cell of 0.93 nm² by 25 Å, with a dipole correction. Its k-mesh is 2×2 shifted for structures and 3×3 for energies, which are extrapolated from a Gaussian smearing of 0.2 eV. Each energy had a search for lower electronic states. rev-vdW-DF2's also tested for a magnet, and the other methods have spin only where it found one. Wavenumbers are with the slab held still, so by the reduced mass the stretch of a bond to one of its atoms is too low, by up to about half where that atom is much the lighter. Reactants and products are each at their lowest found, and apart, from runs that aren't among those timed here. Free molecules and solids were relaxed in rev-vdW-DF2 too, in cells and meshes of their own, and each method has one cutoff for them and the slab. Atoms count as bonded within 1.22 times the sum of their covalent radii plus 0.1 Å, and hollows of different stacking aren't told apart.", "search": "The learned potential PET-MAD began 18 scans and 40 guesses with the bonds half made, and refined the lowest, which it also tried at 24 other places. Another learned potential climbed from 32 copies of the lowest tops. DFT tried 3 of the lowest paths, and a lower one may exist. Moves between sites and conformers are taken to be faster than the step. One calculator jumped between all these structures, which is the likely cause of any warning on its trajectory's energy.", "known_errors": ["Against 15 barriers of small molecules on Ru, Rh, Ir and NiAl, derived from measurements (three are those of functionals that match molecular beams, one of them RPBE), the mean absolute error was 0.41 eV (46% of the mean size) in rev-vdW-DF2, 0.50 (55%) in r²SCAN+rVV10, 0.35 (39%) in optB88-vdW and 0.16 (18%) in RPBE. On average rev-vdW-DF2 put the 7 from the gas 0.56 eV (77%) too low, the 5 splittings on the surface 0.29 eV (31%) too low and the 3 recombinations 0.28 eV (22%) too high. In rev-vdW-DF2, 29 differences between them of over 0.2 eV (0.87 on average) were 58% off, and 86% had the right sign. So rev-vdW-DF2 missed our pass mark (0.2 eV and 25%, with differences under 50% off and 85% right in sign). RPBE met it. Trends between faces are barely tested. No measured case had a halogen, a precursor or a large ligand, or was on Mo or a silicide.", "A random 162 steps were searched again on PET-MAD alone, about three times as hard and from another seed. In rev-vdW-DF2 its top was over 0.1 eV lower (about 14% of a typical barrier) in 24, and that much higher in 11. Only 10 of the lower ones were converged saddles that lead to the products, and those were at most 0.5 eV lower.", "As a test of the program alone, VASP made r²SCAN+rVV10 single points on the same structures for 1099 steps of smaller fragments without spin. Its barriers differed from our DFT code's by a mean 0.004 eV (0.6% of their mean size), and by at most 0.03."], "outcome": "The top is a saddle that was converged on DFT's forces, with a negative curvature along its mode. DFT relaxations from its two sides gave the structures before and after it. Those could stop at 0.05 eV/Å, so either may be a shelf and no true minimum.", "top_above_the_reactants_eV": {"rev-vdW-DF2": 1.63, "r²SCAN+rVV10": 1.71, "optB88-vdW": 1.67, "RPBE": 1.83, "range": "0.20 eV, 12% of their mean size (0.08 eV without RPBE)"}, "top_above_the_free_molecule_eV": {"rev-vdW-DF2": 0.21, "r²SCAN+rVV10": 0.14, "optB88-vdW": 0.23, "RPBE": 1.09, "range": "0.95 eV, 228% of their mean size (0.09 eV without RPBE)", "signs": "agree"}, "reaction_energy_eV": {"rev-vdW-DF2": -0.82, "r²SCAN+rVV10": -0.98, "optB88-vdW": -0.7, "RPBE": -0.48, "range": "0.50 eV, 67% of their mean size (0.28 eV without RPBE)", "signs": "agree"}, "rates": {"about": "By transition-state theory, at kT/h over the highest in free energy of the top and the two sides, with no tunnelling, diffusion or count of equivalent paths. Where two fragments meet, a constant is per site, and is to be multiplied by both coverages. The adsorbate's atoms vibrate harmonically on a rigid slab, with imaginary modes and those under 50 cm⁻¹ raised to that, which understates the entropy of what is loosely bound.", "°C": [200, 300, 400], "forward": {"rev-vdW-DF2_zero_point_change_to_the_top_eV": -0.14, "rev-vdW-DF2_prefactor_over_the_top_at_300_°C_per_s": "3.9e+12", "log10_rate_constant_per_s": {"rev-vdW-DF2": [-3.4, -0.5, 1.5], "r²SCAN+rVV10": [-4.2, -1.2, 1.0], "optB88-vdW": [-3.8, -0.8, 1.2], "RPBE": [-5.5, -2.3, 0.0], "range": [2.1, 1.8, 1.5], "range_without_RPBE": [0.8, 0.7, 0.5]}}, "backward": {"rev-vdW-DF2_zero_point_change_to_the_top_eV": 0.05, "rev-vdW-DF2_prefactor_over_the_top_at_300_°C_per_s": "4.4e+13", "log10_rate_constant_per_s": {"rev-vdW-DF2": [-13.1, -8.4, -5.1], "r²SCAN+rVV10": [-15.5, -10.4, -6.8], "optB88-vdW": [-12.1, -7.6, -4.4], "RPBE": [-11.5, -7.1, -4.0], "range": [4.0, 3.3, 2.8], "range_without_RPBE": [3.4, 2.8, 2.4]}}, "from_the_gas": {"about": "Of an ideal gas that is trapped at every collision, and then either leaves or takes this step, on 15 sites a nm².", "collisions_per_site_and_s_at_10_Pa": [14000.0, 13000.0, 12000.0], "log10_chance_per_collision": {"rev-vdW-DF2": [-5.6, -5.1, -4.8], "r²SCAN+rVV10": [-4.8, -4.5, -4.3], "optB88-vdW": [-5.8, -5.3, -4.9], "RPBE": [-14.9, -12.9, -11.4], "range": [10.1, 8.4, 7.1], "range_without_RPBE": [1.0, 0.8, 0.6]}}}, "in_rev-vdW-DF2": {"apart": {"CH3NH2*": "N to 1 Ru", "CH3*": "C to 3 Ru", "NH2*": "N to 2 Ru"}, "along_the_path": {"before": {"eV_against_the_top_on_the_structures_mesh": -1.59, "parting_C1–N5_Å": 1.48, "bonded": "N to 1 Ru"}, "top": {"eV_against_the_top_on_the_structures_mesh": 0.0, "parting_C1–N5_Å": 1.92, "bonded": "C to 1 Ru; N to 2 Ru"}, "after": {"eV_against_the_top_on_the_structures_mesh": -2.17, "parting_C1–N5_Å": 3.04, "bonded": "C to 3 Ru; N to 2 Ru"}}, "at_the_top": {"bonds_to_the_slab_Å": {"C1–Ru(s)": [2.4], "N5–Ru(s)": [2.11, 2.25]}, "own_bonds_Å": {"C1–H2": 1.09, "C1–H3": 1.11, "C1–H4": 1.09, "N5–H6": 1.02, "N5–H7": 1.02}, "bader_charge_e": -0.06, "bader_charges_e": {"C1": -0.05, "H2": 0.05, "H3": 0.07, "H4": 0.05, "N5": -0.94, "H6": 0.39, "H7": 0.39}, "work_function_eV": {"clean": 5.2, "with_it": 4.21}, "d_band_centre_of_the_bonded_atoms_when_clean_eV": -1.38, "largest_move_of_a_slab_atom_Å": 0.17, "wavenumbers_cm-1": "717i 78 118 135 180 226 419 612 700 833 898 928 1148 1336 1366 1465 2787 3032 3121 3322 3429", "structure_Å": "C1 0.00 0.00 2.56; H2 0.15 0.92 3.12; H3 -0.99 0.00 2.06; H4 0.14 -0.92 3.13; N5 1.69 -0.02 1.66; H6 2.08 0.82 2.10; H7 2.06 -0.86 2.10; Ru(s) 0.20 -0.01 0.17; Ru(s) 2.86 -0.02 -0.26"}}, "notes": ["No barrier was sought between the gas and its adsorbed state."], "run_times": ["a search for a fragment's poses with the learned potential PET-MAD (63 atoms): 154 s on 16 vCPUs (AMD EPYC).", "a search for a step's saddles with the learned potential PET-MAD (63 atoms): 746 s on 16 vCPUs (AMD EPYC).", "rev-vdW-DF2 search for a saddle and its ends in our DFT code, with the learned potential PET-MAD choosing the steps (63 atoms): 742 s on 16 vCPUs (AMD EPYC).", "rev-vdW-DF2 relaxation of a slab in our DFT code (56 atoms): 27 s on 16 vCPUs (AMD EPYC).", "rev-vdW-DF2 single point on a slab in our DFT code, with a search for lower electronic states, 3 runs (56 to 63 atoms): 19 to 571 s each on 16 vCPUs (AMD EPYC, Intel Xeon).", "r²SCAN+rVV10 single point on a slab in our DFT code, with a search for lower electronic states, 2 runs (56 to 63 atoms): 107 to 123 s each on 16 vCPUs (AMD EPYC).", "optB88-vdW single point on a slab in our DFT code, with a search for lower electronic states, 2 runs (56 to 63 atoms): 45 to 68 s each on 16 vCPUs (AMD EPYC, Intel Xeon).", "RPBE single point on a slab in our DFT code, with a search for lower electronic states, 2 runs (56 to 63 atoms): 29 to 49 s each on 16 vCPUs (AMD EPYC, Intel Xeon).", "searches for saddles and their ends with a learned potential, and not DFT (63 atoms): 14 s on one shared H100.", "rev-vdW-DF2 force constants of an adsorbate by finite differences in our DFT code, 2 runs (63 atoms): 248 to 574 s each on 16 vCPUs (AMD EPYC, Intel Xeon)."]}